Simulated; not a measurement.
{"formula": "Ba2ZrO4", "space_group": "I4/mmm", "property": "point defect", "of": {"defect": "K on Ba's site"}, "method": {"name": "r²SCAN supercell at one k-point, searched from several starting structures in PBEsol, relaxed in VASP, given its energies by single points in our DFT code, corrected for its size, and set against HSE06's band edges", "program": "VASP 6.6.1 for the supercells' structures, with our DFT code for their energies, our DFT code for the band edges and the permittivity, and pydefect 0.10.1 for the correction", "known_error": "Twenty-four acceptors' levels were 0.26 eV from measured ones on average, and mostly too deep, and localised holes were up to 0.8 eV too deep; formation energies were 0.5 eV off for Schottky and Frenkel pairs, nearly all in halides, and a like calculation of neutral oxygen vacancies was 0.8 eV off. All those tests but the oxygen vacancies' had VASP's energies for the supercells, and not our DFT code's. The cells weren't relaxed again in our DFT code, which would usually change the energies only slightly. A capture's relaxation and emission peak are more sensitive to that."}, "notes": ["Charges from +1 to −1 were calculated, in a supercell of 63 atoms whose images lie 11.2 Å apart. There, at one mean-value k-point, away from Γ, VASP relaxed eight defect structures with PBEsol, and then, with r²SCAN, the best at each charge that the defect held. A relaxation stops, often at its first step in the second functional, once it is predicted to gain under 4 meV more in the first or 8 meV in the second, and that gain is counted. One that runs out of steps may have up to 50 meV left. The size correction (after Kumagai and Oba) uses a static permittivity of 20 to 44 by axis.", "The remaining notes are on the crystal's structure and ground state.", "The gap in r²SCAN is typically 20 to 30% too narrow, by our tests."], "caution": "Some of these results are doubtful; see the notes after them.", "values": {"host_band_gap_eV": 4.6, "stable_charges": null, "transition_levels": [{"charges": "+1/0", "above_valence_band_eV": null, "below_conduction_band_eV": null}, {"charges": "0/-1", "above_valence_band_eV": null, "below_conduction_band_eV": null}], "formation_energy_with_fermi_level_at_valence_band_top_eV": {"+1": null, "0": 1.07, "-1": 1.92}, "formation_energy_with_fermi_level_in_mid_gap_eV": -0.39, "growth_for_these_energies": {"favours_the_defect": "most", "chemical_potentials_from_elements_at_0_K_eV": {"K": -1.42, "Ba": -4.55}, "in_equilibrium_with": ["O₂ gas at 1000 K and 1 bar", "solid Ba₃Zr₂O₇ from the Materials Project", "solid K₄ZrO₄ from the Materials Project"]}, "unpaired_electrons": {"+1": null, "0": 1, "-1": 0}, "capture_of_a_carrier": {"charge_before": 0, "captures": "electron", "zero_phonon_line_eV": 3.76, "relaxation_energy_eV": 1.13, "mean_phonon_energy_meV": 44, "huang_rhys_factor": 25.9, "classical_barrier_to_nonradiative_capture_eV": 1.54, "emission_peak_if_radiative_eV": 2.63, "emission_width_at_300_K_eV": 0.63}}, "structure": {"cell": {"a": 4.196, "c": 13.474}, "sites": [["Ba", "4e", 0, 0, 0.3527], ["Zr", "2a", 0, 0, 0], ["O", "4c", 0, 0.5, 0], ["O", "4e", 0, 0, 0.1572]], "relaxed_in": "r²SCAN", "starting_structure": "a calculated one from the Materials Project"}, "ground_state": {"method": "r²SCAN", "program": "our DFT code", "energy_above_hull_meV_per_atom": 0, "magnetic_order": "none"}, "notes_on_the_results": {"notes": ["Aligned by the mean electrostatic potential, HSE06's valence-band top lies 0.74 eV below r²SCAN's, and its conduction-band bottom 0.24 eV above r²SCAN's, whose gap is 3.63 eV with the supercell's settings. Unless it is said below, a deep level stays put while those edges move, so its depth changes by that edge's shift.", "The formation energies and levels are from single points in our DFT code with r²SCAN, at the same k-point, on the structures that VASP relaxed: the perfect cell's and the defect's at charges of +1 and −1, and also as the trapped hole distorts it. The elements' energies are our DFT code's too, as the chemical potentials are. The structures, the spins, the orbitals that decide which states count and the relaxation that follows a capture are VASP's. So are r²SCAN's own gap and band edges above, and the energy by which the perfect crystal traps a carrier, which therefore compares only roughly with the energies here.", "The level (+1/0) isn't settled, since if the localised hole comes out too deep, it comes out too near the valence band. At the level (0/−1) the hole is localised on a single O (one with 4 Ba, 1 K and 1 Zr neighbours). Its energy is taken from the orbital that it empties, in the distorted cell with that orbital filled, since r²SCAN would spread it out, and moves with the valence-band top from r²SCAN to HSE06.", "At a charge of −1, it has 9 O at 2.68 to 3.12 Å, where Ba had 9 O at 2.63 to 2.97 Å. At a charge of +1, it has 9 O at 2.89 to 3.19 Å and 2 Zr at 3.51 Å, where Ba had 9 O at 2.63 to 2.97 Å and 2 Zr at 3.57 Å, and one O atom has moved 1.2 Å off its site. At a charge of 0 the defect has the localised hole. 76% of its orbital is on one O, with 10% on another O nearby. The first O's bond to Zr, of 2.07 Å, lengthens by 0.20 Å, its bond to K, of 2.68 Å, lengthens by 0.01 Å, and its 4 bonds to Ba, of 2.94 Å, change by between −0.02 and +0.18 Å.", "At a charge of 0 the defect can capture an electron from the conduction-band bottom, which frees 3.76 eV. The atoms then move, by 3.1 amu^½ Å in mass-weighted distance, and give 1.13 eV to phonons, so the emission peaks at 2.63 eV. Of that relaxation, 0.38 eV is the correction for the cell's size, mostly for the ions' polarisation beyond it. The motion and its forces are only those within the cell. By the forces that set off that motion, the phonons' mean energy is 44 meV, and so the Huang–Rhys factor is 26. That makes the band 0.52 eV wide at half its height in the cold, and 0.63 eV at 300 K. The two states' parabolas cross 1.5 eV up, which is the classical barrier to capture without light. Any error in HSE06's gap passes into these energies. Stiff modes rule the phonons' mean energy, so the Huang–Rhys factor is a lower bound. In our tests in GaN, this method's emission peaks were 0.15 to 0.9 eV too low.", "By this method a hole also traps itself in the perfect crystal, by 0.50 eV, so no more than the rest of its depth binds it to the defect.", "O₂ is taken as no richer than at 1000 K and 1 bar, and all else is at 0 K. With the Fermi level less than 2.69 eV below the conduction-band bottom its energy is below zero, so it would form until it had pushed the Fermi level back.", "The charge 0 is stable by only 0.20 eV, which is within this method's error, so it may not be stable at all. This K has no valence electron left to give once the defect's charge is −1, so at +1 the further holes are on the host's atoms, some of which may have formed a new bond. Only the nearest neighbours are listed, so longer bonds may be left out. HSE06 often makes so wide a gap too narrow, by a few tenths of an eV or, in the widest, by over 2 eV, so levels may lie further from one edge or both than is given, and one just inside the true gap may be missed. The edges' error also passes into the formation energies of charged states, and of those with a shallow or localised carrier.", "With two or more holes, this defect may have a lower structure than the search found, since two O atoms can then bond, and not every pair was tried. So the values that this is likeliest to change aren't given, and the others are for the structures that were found."]}, "run_times": {"this_property": ["Our DFT code, r²SCAN single point, 5 runs: from 6 s (7 atoms, 72 k-points) to 26 s (63 atoms, 1 k-point, charged cell) on 4 vCPUs, summing to 88 s.", "Our DFT code, HSE06 single point with band energies (7 atoms, 75 k-points, bands at 3 k-points): 19 s on 16 vCPUs (AMD EPYC).", "Our DFT code, r²SCAN single point with band energies, 2 runs (7 atoms, 147 k-points): 5 s (bands at 19 k-points) and 6 s (bands at 4 k-points) on 4 vCPUs.", "Our DFT code, r²SCAN DFPT Γ-point phonons, permittivity and Born charges with their ground state (7 atoms, 72 k-points, 72-point k-mesh for the density and further k-points of its own for the field's response): 48 s on 4 vCPUs (Intel Xeon Platinum 8259CL).", "pydefect, finite-size charge corrections, 16 runs: 2 to 4 s each on 4 vCPUs (AMD EPYC), summing to 46 s.", "Its runs, timed or not, include those on the perfect crystal, and any on an element, but not those behind its hull of competing phases."]}}